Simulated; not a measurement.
{"formula": "(N2H6)(HPO3F)2", "space_group": "C2/c", "property": "Bader charges", "method": {"name": "r²SCAN+rVV10, with Bader's analysis of the density", "program": "our DFT code", "known_error": "In our tests on over 100 crystals, our DFT code's and VASP's mean charges of an element differed by 0.01 e in the median, and by about 0.3 e at most, in perchlorates, where our DFT code's match a calculation with all the electrons."}, "notes": ["Sites are numbered by element in the order of the structure's list, and are given only where an element's atoms differ by 0.05 e or more.", "A Bader charge is not an oxidation state: in a salt it's usually smaller, and in an alloy it also counts how the atoms share the space.", "Our own script averages the atoms' charges, and gives any maximum of the density on a bond between two like atoms of a non-metal or metalloid to those atoms.", "The remaining notes are on the crystal's structure and ground state.", "In a crystal of molecules, the gap in r²SCAN+rVV10 was typically 35 to 45% narrower than by G₀W₀ in our tests."], "values": {"mean_charges_e": {"N": -0.85, "H": 0.58, "P": 3.9, "O": -1.51, "F": -0.84}, "charges_of_unlike_sites_e": {"H1": 0.54, "H2": 0.55, "H3": 0.56, "H4": 0.68, "O1": -1.52, "O2": -1.53, "O3": -1.48}, "mean_basin_volumes_Å3": {"N": 12.2, "H": 1.8, "P": 2.9, "O": 17.9, "F": 16.5}}, "structure": {"cell": {"a": 13.726, "b": 6.985, "c": 7.958, "beta": 95.73}, "sites": [["N", "8f", 0.0526, 0.1638, 0.2567], ["H", "8f", 0.0765, 0.294, 0.2098], ["H", "8f", 0.0774, 0.0484, 0.1864], ["H", "8f", 0.0797, 0.1499, 0.3856], ["H", "8f", 0.1134, 0.378, 0.9551], ["P", "8f", 0.1385, 0.3107, 0.6889], ["O", "8f", 0.1118, 0.1371, 0.5838], ["O", "8f", 0.1046, 0.4987, 0.1196], ["O", "8f", 0.1107, 0.2711, 0.8702], ["F", "8f", 0.2535, 0.3199, 0.712]], "relaxed_in": "r²SCAN+rVV10", "starting_structure": "a measured one from the Crystallography Open Database"}, "ground_state": {"method": "r²SCAN+rVV10", "program": "our DFT code", "energy_above_hull_meV_per_atom": 63, "magnetic_order": "none"}, "notes_on_the_results": {"notes": ["The basins leave out 2% of the cell, where the density is under 0.001 electrons per bohr³."]}, "run_times": {"this_property": ["Our DFT code, r²SCAN+rVV10 single point with Bader charges (40 atoms, 120 k-points): 19 s on 16 vCPUs (AMD EPYC)."]}}